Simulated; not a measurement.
{"formula": "Cu2CdSiSe4", "space_group": "Pmn2_1", "property": "piezoelectric response", "method": {"name": "r²SCAN, from the Berry phases and stresses of strained cells, the Born charges and the vibrations at Γ, at 0 K", "program": "dft", "known_error": "In our tests of r²SCAN on three crystals like wurtzite, d₃₃ was 2 to 20% from the measured one, and a soft crystal's coefficients, or those whose electrons' and atoms' parts largely cancel, can be much further off."}, "notes": ["The coefficients are the independent ones of one domain, in Voigt's notation, with x along a and y in the plane of a and b. e is for a held strain, and d for a free crystal.", "The remaining notes are on the crystal's structure and ground state.", "r²SCAN puts Cu's and Ag's filled d levels too high, so such a compound's gap is typically 0.6 to 1.1 eV too narrow, and can close."], "caution": "Some of these results are doubtful; see the notes after them.", "values": {"largest_longitudinal_e_C_per_m2": 0.21, "largest_longitudinal_d_pC_per_N": 2.7, "largest_shear_d_pC_per_N": 4.1, "size_of_hydrostatic_d_pC_per_N": 0.5, "largest_longitudinal_g_mV_m_per_N": 28.1, "largest_thickness_coupling_k2_percent": 0.3, "largest_shear_thickness_coupling_k2_percent": 0.6, "largest_clamped_film_e31f_C_per_m2": 0.21, "largest_harvesting_figure_GPa": 0.5, "e_C_per_m2": {"e15": 0.09, "e24": 0.06, "e31": 0.12, "e32": 0.14, "e33": -0.21}, "d_pC_per_N": {"d15": 4.0, "d24": 2.7, "d31": 1.4, "d32": 1.9, "d33": -2.7}, "elastic_constants_GPa": {"C11": 103, "C12": 52.5, "C13": 43.8, "C22": 97.6, "C23": 40.6, "C33": 125, "C44": 21.4, "C55": 22.7, "C66": 24.3}}, "structure": {"cell": {"a": 8.015, "b": 6.81, "c": 6.569}, "sites": [["Cu", "4b", 0.2522, 0.1757, 0], ["Cd", "2a", 0, 0.6513, 0.0053], ["Si", "2a", 0, 0.3217, 0.5074], ["Se", "2a", 0, 0.2924, 0.1577], ["Se", "2a", 0, 0.6473, 0.6004], ["Se", "4b", 0.2277, 0.1571, 0.635]], "relaxed_in": "r²SCAN", "starting_structure": "a calculated one from the Materials Project"}, "ground_state": {"method": "r²SCAN", "program": "dft", "energy_above_hull_meV_per_atom": 0, "magnetic_order": "none"}, "notes_on_the_results": {"notes": ["The longitudinal e is largest in size along c, at −0.21 C/m². Of that, +0.62 comes from the electrons with the atoms held, and −0.83 from the atoms' shifts.", "A plate's most nearly longitudinal thickness vibration has a coupling k² of up to 0.3%, with the plate's normal along c. Along it, the static permittivity with the cell held is 10.9, and the stiffness against stretching is 125 GPa. A shear thickness vibration's k² is up to 0.6%, with the normal along (x, y, z) = (0.00, 0.56, 0.83).", "In a film that its substrate holds in the plane, the transverse coefficient e₃₁,f, which is the charge on its faces for a stretch in the plane, is up to 0.21 C/m² in size, with the film's normal along c. The harvesting figure e₃₁,f²/ε is up to 0.5 GPa, with the normal along c, where the film's relative permittivity is 10.9.", "In size, the largest longitudinal d is 2.7 pC/N, along c. The largest voltage coefficient g of a plate with electrodes on its faces, which is d over the free crystal's permittivity, both along its normal, is 28.1 mV m/N, along c. The largest shear coefficient of any cut is 4.1 pC/N in size, with the field along (x, y, z) = (0.00, 0.52, 0.85), and the shear in a plane that contains the field. The hydrostatic coefficient, which is the polarisation that an equal pressure on all sides gives, is 0.5 pC/N in size. For a field along the polar axis, in whichever sense gives the larger result, the least of the three principal strain coefficients is −1.9 pC/N.", "The electrons' and the atoms' parts largely cancel, so e and the figures that follow from it are rough."]}, "run_times": {"this_property": ["r²SCAN DFPT Γ-point phonons, permittivity and Born charges with their ground state (16 atoms, 120 k-points, 2,352-point k-mesh for the field's response in a reduced basis): 17 min on 32 vCPUs (AMD EPYC).", "r²SCAN single point with Berry-phase polarisation, 7 runs (16 atoms, 294 k-points): 1.7 to 4.5 min each on 16 vCPUs, summing to 19 min.", "Together these used 14 vCPU-hours."]}}